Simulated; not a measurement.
{"formula": "SiSe2", "space_group": "P2_1/c", "property": "dielectric response", "method": {"name": "r²SCAN perturbation theory for the field, and r²SCAN+rVV10 finite displacements for the vibrations, at 0 K", "program": "dft", "known_error": "In our tests against measurements, in r²SCAN, electronic permittivities of main-group and closed-shell compounds were typically 4% too high (65 crystals), and static ones under 20 were 4% off (85, mostly measured at room temperature)."}, "notes": ["The indices and the reflectance, at normal incidence, hold well below the gap and above the vibrations, and the polarisability is by Clausius and Mossotti's relation. A single permittivity is a mean over directions, and the single index and the reflectance follow from the mean electronic permittivity. The principal indices are listed lowest first, and the birefringence is their spread.", "Tensors have x along a and y in the plane of a and b, and a Born tensor is that of the atom at its site's listed position, with a row for each direction of the field. An element's sites are numbered in the structure's order.", "The listed frequencies are harmonic, at Γ and transverse, with each degenerate set given once. Stability away from Γ wasn't calculated.", "The remaining notes are on the crystal's structure and ground state.", "A crystal with this formula and space group has been made, but this one began from another, predicted structure, and needn't have the same arrangement of atoms.", "The gap in r²SCAN+rVV10 is typically 20 to 30% too narrow, by our tests."], "values": {"static_permittivity": 6.56, "electronic_permittivity": 5.28, "ionic_permittivity": 1.28, "refractive_index": 2.3, "principal_refractive_indices": [2.115, 2.338, 2.429], "birefringence": 0.314, "reflectance_below_the_gap": 0.155, "electronic_polarisability_Å3_per_formula_unit": 11.2, "static_permittivity_tensor": [[4.83, 0, -0.3], [0, 7.24, 0], [-0.3, 0, 7.6]], "electronic_permittivity_tensor": [[4.48, 0, -0.06], [0, 5.47, 0], [-0.06, 0, 5.9]], "born_charges_e": [{"site": "Si", "mean": 2.31, "tensor": [[1.37, 0.65, 0], [0.88, 2.78, 0.9], [0, -0.58, 2.79]]}, {"site": "Se1", "mean": -1.03, "tensor": [[-0.85, 0.25, -0.19], [0.39, -1.41, 0.44], [-0.22, 0.08, -0.83]]}, {"site": "Se2", "mean": -1.28, "tensor": [[-0.52, 0.31, 0.19], [0.27, -1.37, -0.53], [0.22, -0.55, -1.96]]}], "infrared_active_frequencies_cm-1": [69, 72, 78, 99, 112, 136, 169, 201, 218, 370, 383, 426, 438, 462, 481], "permittivity_that_each_adds": [0.0, 0.02, 0.0, 0.06, 0.01, 0.06, 0.0, 0.0, 0.01, 0.48, 0.44, 0.04, 0.02, 0.03, 0.09], "other_optical_frequencies_cm-1": [53, 60, 73, 90, 93, 109, 126, 146, 157, 183, 233, 238, 344, 356, 375, 440, 469, 479], "highest_polar_longitudinal_frequency_cm-1": 495}, "measured": ["Measured on SiSe2 (bulk chain structure of edge-sharing tetrahedra, Ibam): highest zone-centre phonon 515 cm⁻¹ (Raman)."], "structure": {"cell": {"a": 6.453, "b": 8.231, "c": 6.161, "beta": 102.83}, "sites": [["Si", "4e", 0.1232, 0.1351, 0.1182], ["Se", "4e", 0.236, 0.6093, 0.509], ["Se", "4e", 0.2567, 0.1354, 0.4944]], "relaxed_in": "r²SCAN+rVV10", "starting_structure": "a guess, made by putting other elements into another crystal's structure, and relaxing or resizing it with learned potentials"}, "ground_state": {"method": "r²SCAN+rVV10", "program": "dft", "energy_above_hull_meV_per_atom": 0, "magnetic_order": "none"}, "notes_on_the_results": {"notes": ["Light that passes straight through the layers has indices of 2.338 and 2.416, which differ by 0.079.", "For a field straight across the layers the static permittivity is 4.84. Of the 1.28 that the ions add to the mean permittivity, 0.48 comes from the vibration at 370 cm⁻¹ (kinetic energy 76% Si and 24% Se) and 0.44 from that at 383 cm⁻¹ (82% Si and 18% Se). The polar vibrations' mean frequency, weighted by what each adds and taken over inverse squares, is 262 cm⁻¹. That leaves out those under 99 cm⁻¹, which together add only 0.02.", "The lowest optical vibration's kinetic energy is 91% Se, and the highest one's 81% Si and 19% Se.", "The structure's symmetry forbids piezoelectricity."]}, "run_times": {"this_property": ["r²SCAN+rVV10 finite-difference Γ-point phonons with their ground state (12 atoms, 60 k-points): 89 s on 16 vCPUs (AMD EPYC).", "r²SCAN DFPT permittivity and Born charges with their ground state (12 atoms, 60 k-points, further k-points of its own for the field's response): 44 s on 16 vCPUs (AMD EPYC).", "Together these used 35 vCPU-minutes."]}}